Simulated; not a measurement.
{"formula": "YCo3Ga2", "space_group": "P-62m", "property": "relaxed structure and formation energy", "method": {"name": "r²SCAN", "program": "dft", "known_error": "On magnetic metals in our tests, it missed measured formation enthalpies by 0.08 eV per atom and volumes by 2% on average. Its competing phases and elements may have used any of our builds. Put on one zero, their energies agreed within 0.13 meV per atom in nine of ten, but about one magnetic run in fifty ended in another state."}, "notes": ["A learned potential took the relaxation's first steps, and DFT finished it. No distortion of lower symmetry was looked for, except any that an order of spins or orbitals brings, so the crystal may be unstable against one.", "The hull is built from a list of measured and predicted phases of these elements, in the same method. Most of those were relaxed by a learned potential and then loosely by DFT, which in a few left the potential's cell as it was.", "In our tests the cohesive energies of 22 transition metals missed by 0.4 eV per atom on average, and a compound carries its elements' errors in proportion.", "The states at the Fermi level are averaged over about 0.1 eV.", "A label such as Y1 counts that element's sites, in the structure's order.", "The formation energy is relative to hcp Y (ferromagnetic in r²SCAN, unlike the real metal; the moments lower that metal by about 40 meV per Y atom), ferromagnetic fcc Co (lower in r²SCAN than its usual form) and α-Ga.", "r²SCAN puts the magnetic metals Cr, Fe and Co too low in energy beside many of their compounds, so one that has been made can seem unstable, most of all where that element is among its competing phases. In our tests, the formation energies of CoSb, Co₂P, Zr₂Co, HfCo₂, FeGe, FeSi and Cr₃Si lay about 0.1 to 0.2 eV per atom above measured ones, but those of Pt's alloys with Cr or Fe (CrPt₃, FePt, FePt₃ and Fe₃Pt) lay about as far below.", "r²SCAN can give a metal moments that are too large, or that the real one lacks, and can choose the wrong order."], "caution": "Some of these results are doubtful; see the notes after them.", "values": {"formation_energy_eV_per_atom": -0.332, "energy_above_hull_meV_per_atom": 55, "cohesive_energy_eV_per_atom": 4.33, "band_gap_eV": 0.0, "states_at_fermi_level_per_eV_per_atom": 0.57, "unenhanced_sommerfeld_coefficient_mJ_per_K2_per_mol_of_atoms": 1.33, "density_g_per_cm3": 7.46, "volume_Å3_per_atom": 15.02, "magnetic_order": "antiferromagnetic", "kind_of_order_is_decided_in_this_method": true, "net_moment_μB_per_formula_unit": 0.0, "dimensions_of_bonding": 3, "is_polar": false, "nearest_neighbours_Å": {"Co–Co": 2.42, "Co–Ga": 2.42, "Y–Co": 2.78}, "neighbours": {"Y1": "12 Co (6 at 2.78 and 6 at 3.27 Å) and 6 Ga at 3.15 Å", "Y2": "9 Co (6 at 3.07 and 3 at 3.15 Å) and 9 Ga at 3.24 Å", "Co1": "4 Co at 2.42 Å, 4 Ga (2 at 2.52 and 2 at 2.69 Å) and 4 Y (2 at 3.15 and 2 at 3.27 Å)", "Co2": "4 Co (2 at 2.42, 1 at 2.73 and 1 at 2.82 Å), 4 Ga (1 at 2.42, 2 at 2.44 and 1 at 2.50 Å) and 3 Y (1 at 2.78 and 2 at 3.07 Å)", "Ga1": "6 Co (2 at 2.42, 2 at 2.50 and 2 at 2.69 Å), 2 Ga at 2.83 Å and 4 Y at 3.24 Å", "Ga2": "6 Co (4 at 2.44 and 2 at 2.52 Å), 2 Ga at 2.83 Å and 4 Y (2 at 3.15 and 2 at 3.24 Å)"}, "shortest_distances_of_other_pairs_Å": {"Y–Y": 3.97}, "lowest_mixture_of_other_formulas": [{"formula": "YGa2", "space_group": "P6/mmm", "share_of_atoms": 0.5, "formation_energy_eV_per_atom": -0.773, "structure_is_from": "the Materials Project"}, {"formula": "Co", "share_of_atoms": 0.5}], "energy_above_that_mixture_meV_per_atom": 55}, "measured": ["Measured on YGa2Co3 (P6/mmm): volume 15.18 Å³/atom (diffraction)."], "structure": {"cell": {"a": 8.868, "c": 3.971}, "sites": [["Y", "1a", 0, 0, 0], ["Y", "2d", "1/3", "2/3", 0.5], ["Co", "3g", 0.293, 0, 0.5], ["Co", "6j", 0.178, 0.3617, 0], ["Ga", "3f", 0.498, 0, 0], ["Ga", "3g", 0.7247, 0, 0.5]], "relaxed_in": "r²SCAN", "before_relaxation": {"source": "a guess, made by putting other elements into another crystal's structure, and relaxing or resizing it with learned potentials", "space_group": "P-62m", "cell": {"a": 8.843, "c": 3.994}, "sites": [["Y", "1a", 0, 0, 0], ["Y", "2d", "1/3", "2/3", 0.5], ["Co", "3g", 0.2914, 0, 0.5], ["Co", "6j", 0.1775, 0.3585, 0], ["Ga", "3f", 0.4971, 0, 0], ["Ga", "3g", 0.7219, 0, 0.5]]}}, "notes_on_the_results": {"notes": ["Another structure of this formula, a measured one (COD 1524384) in space group P6/mmm, lies 21 meV per atom above the crystal.", "The relaxed crystal is itself among the listed phases, one built by analogy with a form of TbCo₃Ga₂.", "In its magnetic order, a distortion strains the crystal by up to 0.4% and shifts atoms by up to 0.02 Å, which is averaged out in the structure that is given."]}, "run_times": {"relaxation_and_ground_state": ["The learned potential PET-OMat, first guess at the structure, which DFT may not use (18 atoms): 8 s on 4 vCPUs (AMD EPYC).", "r²SCAN single point, 5 runs (18 atoms): from 28 s (144 k-points, light settings) to 72 s (144 k-points, spin-polarised, light settings) on 4 vCPUs (Intel Xeon), summing to 4.7 min.", "r²SCAN single point, 57 runs (spin-polarised): from 28 s (18 atoms, 144 k-points, light settings) to 5.3 min (36 atoms, 234 k-points) on 16 vCPUs (Intel Xeon), summing to 68 min.", "r²SCAN relaxation, 4 runs (spin-polarised): from 73 s (18 atoms, 250 k-points, 6 steps) to 5.5 min (36 atoms, 80 k-points, 6 steps) on 16 vCPUs (Intel Xeon), summing to 13 min.", "r²SCAN single point with band energies (36 atoms, 234 k-points, bands at 106 k-points, spin-polarised): 5.1 min on 16 vCPUs (Intel Xeon).", "Together these used 23 vCPU-hours."]}}